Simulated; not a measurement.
{"formula": "ScNi2Sb", "space_group": "P6_3/mmc", "property": "relaxed structure and formation energy", "method": {"name": "r²SCAN", "program": "dft", "known_error": "On compounds other than oxides and halides in our tests, it missed measured formation enthalpies by 0.06 eV per atom and volumes by 1.6% on average. Its competing phases and elements may have used any of our builds. Put on one zero, their energies agreed within 0.13 meV per atom in nine of ten, but about one magnetic run in fifty ended in another state."}, "notes": ["A learned potential took the relaxation's first steps, and DFT finished it. No distortion of lower symmetry was looked for, except any that an order of spins or orbitals brings, so the crystal may be unstable against one.", "The values with spin–orbit coupling rest on a further run, with no atom moved. All the others leave it out.", "The hull is built from a list of measured and predicted phases of these elements, in the same method. Most of those were relaxed by a learned potential and then loosely by DFT, which in a few left the potential's cell as it was.", "In our tests the cohesive energies of 22 transition metals missed by 0.4 eV per atom on average, and a compound carries its elements' errors in proportion.", "The states at the Fermi level are averaged over about 0.1 eV.", "The formation energy is relative to hcp Sc (ferromagnetic in r²SCAN, unlike the real metal; the moments lower that metal by about 40 meV per Sc atom), ferromagnetic fcc Ni and rhombohedral Sb.", "Our list of phases has no other structure of this formula, so none was compared."], "values": {"formation_energy_eV_per_atom": -0.6, "energy_above_hull_meV_per_atom": 140, "cohesive_energy_eV_per_atom": 4.57, "band_gap_eV": 0.0, "states_at_fermi_level_per_eV_per_atom": 0.74, "unenhanced_sommerfeld_coefficient_mJ_per_K2_per_mol_of_atoms": 1.74, "density_g_per_cm3": 7.52, "volume_Å3_per_atom": 15.68, "magnetic_order": "none", "formation_energy_with_spin_orbit_eV_per_atom": -0.597, "band_gap_with_spin_orbit_eV": 0.0, "states_at_fermi_level_with_spin_orbit_per_eV_per_atom": 0.74, "dimensions_of_bonding": 3, "is_polar": false, "nearest_neighbours_Å": {"Ni–Sb": 2.54, "Sc–Ni": 2.75}, "neighbours": {"Sc": "8 Ni (6 at 2.75 and 2 at 2.81 Å) and 6 Sb at 3.18 Å", "Ni": "3 Sb at 2.54 Å, 4 Ni (1 at 2.62 and 3 at 2.85 Å) and 4 Sc (3 at 2.75 and 1 at 2.81 Å)", "Sb": "6 Ni at 2.54 Å and 6 Sc at 3.18 Å"}, "lowest_mixture_of_other_formulas": [{"formula": "ScNiSb", "space_group": "F-43m", "share_of_atoms": 0.75, "formation_energy_eV_per_atom": -0.986, "structure_is_from": "the Materials Project"}, {"formula": "Ni", "share_of_atoms": 0.25}], "energy_above_that_mixture_meV_per_atom": 140}, "structure": {"cell": {"a": 4.195, "c": 8.229}, "sites": [["Sc", "2c", "1/3", "2/3", 0.25], ["Ni", "4f", "1/3", "2/3", 0.591], ["Sb", "2a", 0, 0, 0]], "relaxed_in": "r²SCAN", "before_relaxation": {"source": "a calculated one from the Alexandria database", "space_group": "P6_3/mmc", "cell": {"a": 4.237, "c": 8.257}, "sites": [["Sc", "2c", "1/3", "2/3", 0.25], ["Ni", "4f", "1/3", "2/3", 0.5917], ["Sb", "2a", 0, 0, 0]]}}, "notes_on_the_results": {"notes": ["No lower state came from starting with parallel or opposed spins."]}, "run_times": {"relaxation_and_ground_state": ["The learned potential PET-OMat, first guess at the structure, which DFT may not use (8 atoms): 11 s on 4 vCPUs (AMD EPYC).", "r²SCAN single point, 16 runs (8 atoms): from 6 s (405 k-points, light settings) to 20 s (405 k-points, spin-polarised, light settings) on 4 vCPUs (AMD EPYC), summing to 3.3 min.", "r²SCAN single point, 2 runs (16 atoms, 250 k-points, spin-polarised, light settings): 19 to 20 s each on 16 vCPUs (AMD EPYC).", "r²SCAN relaxation (8 atoms, 405 k-points, 5 steps): 16 s on 4 vCPUs (AMD EPYC).", "r²SCAN single point with band energies (8 atoms, 500 k-points, bands at 158 k-points): 16 s on 4 vCPUs (AMD EPYC).", "r²SCAN single point with density of states (8 atoms, 196 k-points, 1,568-point k-mesh for the density of states): 12 s on 4 vCPUs (AMD EPYC).", "r²SCAN+SOC single point with density of states (8 atoms, 196 k-points, 1,568-point k-mesh for the density of states): 13 s on 16 vCPUs (AMD EPYC).", "Together these used 31 vCPU-minutes."]}}